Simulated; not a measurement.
{"material": "amorphous SiO₂/largely crystalline HfO₂ with an oxide layer of 50% Sn and 50% Zr", "family": "dipole layers between amorphous silica and largely crystalline hafnia", "design": {"dopant": "Zr", "codopant": "Sn", "share": 50}, "added_cations_1e14_per_cm2": {"Sn": 3.63, "Zr": 3.63}, "method": "Learned potentials made this structure. NEP89 quenched the two films, and PET-MAD relaxed them, and then, with every mass set to 25 u, melted the middle of the stack at 5000 K, held it at 3200 K for 4.5 ps, cooled it to 1400 K in 9 ps and then to 100 K, and relaxed it. r²SCAN at 500 eV (PAW, Γ point, dipole correction) then relaxed it for up to 12 steps, towards 0.12 eV/Å. Atoms tagged 0 stayed where the potentials put them, and those tagged 2 moved as one body. The undoped stacks' and crystalline oxides' values were calculated beforehand in the DFT code, with the same PAW files. A threshold shift is the vacuum step of a blank, which is the same stack with a layer of HfO₂, less this stack's.", "check_against_measurements": "This method missed its check: for six elements, differences between mean shifts were 0.32 V off, where 0.25 was allowed and predicting no change gives 0.44. That supports a large change's direction, and not its size. The other quantities are unchecked. No measured shift was compared for Sn. No measured shift was compared for Zr.", "limits": "There is no silicon channel, gate metal or fixed charge, and the layer was put at the interface by hand. The potentials have no explicit long-range electrostatics. PET-MAD's energies favour large dipoles more than r²SCAN's do, so it probably exaggerates differences between layers. The slab's free faces can set its gap. The melt's height is fixed by an assumed volume for each oxide, which the added thickness mostly repeats.", "note": "This is one small glass. Its step scatters from glass to glass by 0.6 to 1.2 V, depending on the layer, so only the mean of many is a prediction. A state's shares are as the DFT code divides it among the atoms, and another division would give other shares.", "zero_of_the_shifts": "The blank only adds HfO₂ to HfO₂, which should shift nothing, yet its vacuum step lies 0.26 ± 0.05 V from that of the stack with no layer, for an unknown cause. So the zero of these shifts is unsure by about that much, and those from the blank were mostly more negative than the measured ones. This layer's mean shift is negative from the blank and positive from the stack with no layer, so the calculation doesn't show which way it moves a threshold.", "threshold_shift_of_all_cells_V": {"mean": -0.092, "standard_error": 0.066, "cells": 121, "mean_from_the_stack_with_no_layer": 0.193}, "r2SCAN": {"vacuum_step_hafnia_less_silica_eV": -1.373, "slab_gap_eV": 2.534, "highest_filled_state_shares": {"Si": 0.0, "O": 0.95, "Hf": 0.04, "Zr": 0.01, "Sn": 0.0}, "lowest_empty_state_shares": {"Si": 0.01, "O": 0.56, "Hf": 0.02, "Zr": 0.02, "Sn": 0.38}, "threshold_shift_V": -0.72, "largest_force_left_eV_per_angstrom": 0.103, "dopants": {"Sn": {"effective_coordination_number": 4.14, "oxygen_bond_angstrom": 1.987, "share_of_its_oxygens_on_Si": 0.36, "share_of_its_oxygens_on_Hf": 0.5}, "Zr": {"effective_coordination_number": 5.26, "oxygen_bond_angstrom": 2.093, "share_of_its_oxygens_on_Si": 0.35, "share_of_its_oxygens_on_Hf": 0.6}}, "Si_O_Si_bridges": 41, "oxygens_on_one_Si": 14, "O_O_bonds": 0}, "structure_from_the_learned_potentials": {"cell_angstrom": [10.5, 10.5, 29.0], "elements": "Si O Si Si Si O O O O Si O O Si O O O O O Si O O Si O O Si Si O Si O Si O O O O Si O O Si O Si O O O Si Si O Si Si Si O Si O O O Si O O O O O O O O Si O O O O O Si O O O Hf Hf Hf Hf Hf Hf O Hf O Hf O O O O O Hf Hf O O O O Hf O O O Hf O O O O O Hf O O O O Hf Hf Hf Hf O O O O O O O O Hf O Hf O O O Hf O O O O Hf O O O O Hf O Hf O O Hf O O O O O O Zr O Sn O O O Zr O O Sn O O O Zr Sn O O Zr Sn", "tags": "111101100011101111100011001001100010010001111001001111000110010000110111121221211111212122211222211112121211212212112211112112211122112222221222111111111111111111111111", "positions_angstrom": [[2.622, 3.888, 15.374], [8.768, 10.014, 12.115], [5.75, 0.611, 12.009], [2.679, 7.876, 9.267], [8.864, 7.868, 6.329], [10.009, 1.599, 11.624], [0.994, 6.723, 12.789], [5.533, 2.681, 6.666], [7.373, 4.471, 6.026], [2.384, 2.802, 8.882], [4.693, 1.517, 12.784], [9.284, 3.791, 10.295], [5.128, 5.551, 11.838], [10.433, 10.126, 8.557], [3.294, 9.373, 9.366], [8.554, 1.071, 9.704], [9.905, 7.232, 10.342], [3.212, 1.592, 9.612], [8.471, 7.378, 9.432], [9.747, 3.645, 5.377], [7.304, 3.575, 8.47], [9.928, 2.061, 5.757], [6.018, 6.865, 11.958], [0.702, 9.094, 11.689], [4.35, 5.27, 8.786], [6.373, 3.944, 7.176], [2.078, 7.252, 10.609], [0.784, 9.171, 7.545], [3.167, 4.187, 8.667], [2.551, 6.451, 13.449], [0.26, 3.749, 12.608], [6.188, 0.344, 5.647], [8.029, 0.079, 7.493], [1.421, 7.861, 8.23], [0.021, 3.142, 11.132], [2.064, 2.247, 7.418], [4.922, 0.519, 8.0], [6.566, 4.152, 14.209], [10.311, 8.581, 6.408], [8.949, 4.845, 6.159], [3.718, 6.763, 8.865], [7.97, 7.692, 13.866], [6.044, 9.753, 12.846], [8.531, 4.478, 9.042], [4.127, 0.276, 9.379], [1.906, 10.106, 6.862], [2.13, 1.106, 6.285], [8.53, 0.885, 11.294], [5.07, 1.144, 6.5], [5.334, 5.141, 7.517], [3.538, 1.27, 13.898], [3.238, 1.421, 18.131], [5.218, 0.185, 10.548], [7.902, 5.87, 9.554], [7.746, 10.481, 5.887], [3.649, 1.097, 5.701], [9.071, 6.394, 5.654], [5.028, 5.025, 10.277], [5.773, 4.372, 12.818], [9.815, 1.931, 7.386], [0.899, 1.515, 5.286], [2.231, 0.558, 13.241], [9.45, 4.824, 7.716], [9.256, 0.728, 8.325], [8.181, 7.773, 7.814], [7.981, 8.925, 5.447], [3.618, 5.858, 12.393], [7.127, 1.492, 11.812], [8.751, 1.072, 5.17], [0.689, 7.544, 11.345], [7.586, 8.46, 10.214], [1.189, 3.049, 9.998], [1.663, 9.262, 19.77], [6.885, 9.312, 23.401], [5.056, 7.84, 18.347], [8.635, 6.728, 22.302], [5.132, 1.476, 22.3], [3.436, 5.257, 19.754], [5.133, 6.725, 22.303], [5.189, 6.536, 20.197], [6.837, 5.086, 19.674], [10.289, 3.735, 18.213], [8.685, 2.572, 18.512], [6.344, 6.201, 17.934], [1.632, 0.106, 23.771], [3.362, 6.565, 18.234], [10.388, 5.319, 21.823], [10.262, 9.166, 17.96], [10.384, 9.314, 23.402], [1.633, 6.726, 22.307], [10.38, 0.068, 21.818], [10.453, 1.21, 18.082], [7.156, 3.769, 17.884], [3.382, 0.063, 21.816], [10.384, 4.062, 23.404], [6.885, 2.589, 22.012], [1.631, 2.912, 23.827], [8.839, 2.156, 16.343], [8.719, 7.886, 18.529], [1.576, 1.295, 20.138], [8.471, 6.501, 20.039], [8.635, 8.163, 23.829], [1.222, 3.268, 15.98], [5.133, 0.104, 23.772], [6.788, 10.381, 19.696], [10.385, 7.844, 22.012], [5.17, 8.216, 16.18], [1.884, 4.011, 19.46], [8.632, 0.105, 23.776], [3.407, 0.12, 19.618], [8.635, 1.476, 22.301], [3.384, 9.312, 23.4], [10.44, 10.405, 19.709], [1.633, 8.166, 23.83], [8.567, 4.008, 20.003], [5.016, 9.25, 19.77], [6.886, 0.062, 21.816], [3.383, 7.838, 22.014], [3.208, 2.782, 14.364], [8.677, 9.291, 19.98], [3.338, 9.062, 17.809], [5.557, 4.532, 16.972], [10.383, 2.596, 22.009], [9.991, 3.513, 14.492], [1.438, 7.716, 16.325], [6.885, 7.839, 22.013], [8.631, 5.354, 23.773], [1.61, 7.764, 18.393], [8.659, 1.28, 20.122], [8.076, 3.664, 13.984], [5.134, 2.912, 23.826], [3.38, 5.311, 21.82], [10.402, 5.098, 19.667], [4.994, 4.195, 19.109], [6.881, 5.313, 21.818], [3.383, 2.589, 22.012], [5.132, 5.354, 23.776], [3.382, 4.061, 23.403], [8.635, 2.913, 23.829], [1.631, 1.478, 22.298], [5.164, 1.161, 20.221], [5.134, 8.163, 23.827], [6.884, 4.06, 23.401], [1.633, 5.355, 23.783], [6.246, 5.372, 15.248], [10.211, 1.377, 14.408], [10.046, 5.401, 15.023], [1.603, 0.057, 16.114], [6.917, 8.803, 18.197], [0.345, 10.476, 13.011], [2.976, 7.858, 14.132], [10.275, 7.285, 15.255], [7.722, 10.18, 15.532], [10.39, 6.572, 18.306], [10.332, 9.189, 14.585], [10.205, 0.251, 16.138], [3.589, 4.083, 16.668], [2.366, 5.285, 14.587], [7.264, 8.382, 12.145], [1.615, 6.481, 20.171], [5.966, 2.942, 15.349], [8.618, 7.576, 16.44], [1.644, 2.53, 18.091], [6.999, 1.409, 16.087], [4.145, 0.283, 15.05], [7.035, 1.084, 18.044], [3.095, 9.151, 15.715], [7.003, 8.277, 15.49]]}, "structure_after_r2SCAN": {"cell_angstrom": [10.5, 10.5, 29.0], "elements": "Si O Si Si Si O O O O Si O O Si O O O O O Si O O Si O O Si Si O Si O Si O O O O Si O O Si O Si O O O Si Si O Si Si Si O Si O O O Si O O O O O O O O Si O O O O O Si O O O Hf Hf Hf Hf Hf Hf O Hf O Hf O O O O O Hf Hf O O O O Hf O O O Hf O O O O O Hf O O O O Hf Hf Hf Hf O O O O O O O O Hf O Hf O O O Hf O O O O Hf O O O O Hf O Hf O O Hf O O O O O O Zr O Sn O O O Zr O O Sn O O O Zr Sn O O Zr Sn", "tags": "111101100011101111100011001001100010010001111001001111000110010000110111121221211111212122211222211112121211212212112211112112211122112222221222111111111111111111111111", "positions_angstrom": [[2.45, 4.215, 15.182], [8.648, 10.17, 12.004], [5.692, 0.844, 11.97], [2.685, 7.891, 9.254], [8.864, 7.868, 6.329], [9.942, 1.759, 11.547], [0.823, 7.035, 12.738], [5.533, 2.681, 6.666], [7.373, 4.471, 6.026], [2.384, 2.802, 8.882], [4.61, 1.815, 12.616], [9.267, 3.896, 10.26], [4.958, 5.799, 11.746], [10.433, 10.126, 8.557], [3.325, 9.376, 9.36], [8.508, 1.169, 9.646], [9.818, 7.385, 10.295], [3.186, 1.582, 9.618], [8.392, 7.438, 9.415], [9.747, 3.645, 5.377], [7.304, 3.575, 8.47], [9.928, 2.061, 5.757], [5.734, 7.19, 11.816], [0.631, 9.36, 11.5], [4.35, 5.27, 8.786], [6.373, 3.944, 7.176], [1.992, 7.388, 10.599], [0.784, 9.171, 7.545], [3.167, 4.187, 8.667], [2.411, 6.76, 13.311], [0.213, 3.954, 12.522], [6.188, 0.344, 5.647], [8.029, 0.079, 7.493], [1.421, 7.861, 8.23], [0.008, 3.279, 11.082], [2.064, 2.247, 7.418], [4.922, 0.519, 8.0], [6.428, 4.54, 14.081], [10.311, 8.581, 6.408], [8.949, 4.845, 6.159], [3.718, 6.763, 8.865], [7.807, 7.924, 13.703], [5.973, 10.014, 12.875], [8.494, 4.538, 9.019], [4.129, 0.288, 9.375], [1.906, 10.106, 6.862], [2.13, 1.106, 6.285], [8.456, 1.061, 11.231], [5.07, 1.144, 6.5], [5.334, 5.141, 7.517], [3.443, 1.636, 13.734], [3.004, 1.892, 17.826], [5.232, 0.25, 10.545], [7.847, 5.919, 9.547], [7.746, 10.481, 5.887], [3.649, 1.097, 5.701], [9.071, 6.394, 5.654], [5.004, 5.1, 10.265], [5.614, 4.664, 12.716], [9.815, 1.931, 7.386], [0.899, 1.515, 5.286], [2.176, 0.83, 13.107], [9.45, 4.824, 7.716], [9.256, 0.728, 8.325], [8.181, 7.773, 7.814], [7.981, 8.925, 5.447], [3.435, 6.055, 12.277], [7.071, 1.713, 11.752], [8.751, 1.072, 5.17], [0.587, 7.79, 11.256], [7.471, 8.548, 10.105], [1.183, 3.096, 9.972], [1.466, 9.852, 19.483], [6.665, 9.95, 23.109], [4.864, 8.363, 18.086], [8.415, 7.366, 22.01], [4.913, 2.115, 22.008], [3.234, 5.825, 19.485], [4.913, 7.364, 22.012], [4.962, 7.136, 19.908], [6.649, 5.646, 19.42], [10.112, 4.271, 17.938], [8.498, 3.129, 18.227], [6.138, 6.708, 17.677], [1.412, 0.745, 23.479], [3.176, 7.058, 17.923], [10.168, 5.958, 21.531], [10.082, 9.671, 17.707], [10.164, 9.953, 23.11], [1.413, 7.365, 22.015], [10.161, 0.707, 21.526], [10.264, 1.721, 17.792], [6.932, 4.272, 17.667], [3.162, 0.702, 21.524], [10.164, 4.701, 23.112], [6.665, 3.228, 21.72], [1.412, 3.551, 23.536], [8.664, 2.655, 16.047], [8.516, 8.433, 18.28], [1.354, 1.91, 19.847], [8.243, 7.093, 19.784], [8.415, 8.802, 23.537], [1.051, 3.576, 15.755], [4.913, 0.743, 23.481], [6.575, 10.944, 19.417], [10.165, 8.483, 21.72], [5.006, 8.653, 15.917], [1.666, 4.597, 19.24], [8.412, 0.744, 23.485], [3.217, 0.664, 19.34], [8.415, 2.115, 22.01], [3.164, 9.951, 23.108], [10.235, 10.968, 19.44], [1.414, 8.805, 23.539], [8.392, 4.592, 19.715], [4.818, 9.823, 19.481], [6.666, 0.701, 21.524], [3.163, 8.477, 21.723], [3.07, 3.153, 14.143], [8.472, 9.879, 19.702], [3.148, 9.54, 17.535], [5.334, 5.001, 16.775], [10.164, 3.235, 21.717], [9.804, 3.816, 14.374], [1.271, 8.113, 16.073], [6.665, 8.478, 21.721], [8.411, 5.993, 23.482], [1.424, 8.305, 18.123], [8.466, 1.882, 19.842], [7.915, 4.038, 13.795], [4.914, 3.551, 23.534], [3.16, 5.95, 21.528], [10.221, 5.646, 19.394], [4.8, 4.744, 18.914], [6.662, 5.952, 21.526], [3.163, 3.228, 21.721], [4.912, 5.992, 23.484], [3.163, 4.7, 23.112], [8.416, 3.552, 23.538], [1.411, 2.117, 22.006], [4.957, 1.749, 19.916], [4.914, 8.802, 23.535], [6.664, 4.699, 23.11], [1.414, 5.994, 23.491], [6.084, 5.794, 15.063], [10.055, 1.676, 14.185], [9.854, 5.713, 14.931], [1.437, 0.388, 15.801], [6.716, 9.331, 17.932], [0.29, 10.707, 12.886], [2.881, 8.196, 13.892], [10.084, 7.605, 15.067], [7.625, 10.598, 15.321], [10.183, 7.101, 18.042], [10.133, 9.492, 14.398], [10.055, 0.644, 15.932], [3.375, 4.425, 16.504], [2.201, 5.647, 14.481], [7.092, 8.615, 12.004], [1.424, 7.087, 19.881], [5.791, 3.362, 15.183], [8.427, 8.012, 16.228], [1.452, 3.063, 17.905], [6.848, 1.819, 15.802], [4.077, 0.708, 14.917], [6.883, 1.596, 17.757], [2.963, 9.545, 15.435], [6.84, 8.718, 15.243]]}, "run_times": ["melt and quench of 2 cells with the learned potential PET-MAD, 64 runs (168 atoms): 2,034 to 7,077 s each on 4 vCPUs (AMD EPYC, Intel Xeon).", "r²SCAN relaxation, 127 runs (168 atoms): 129 to 1,223 s each on 16 vCPUs (AMD EPYC, Intel Xeon).", "HSE06 single point, 4 runs (168 atoms): 592 to 696 s each on 16 vCPUs (AMD EPYC, Intel Xeon)."]}